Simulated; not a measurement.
{"formula": "Ba2Cu2SeSF2", "space_group": "P4mm", "property": "refractive index and optical absorption", "method": {"name": "r²SCAN by independent particles, moved to HSE06's gap, without excitons, local fields, phonons or spin–orbit coupling", "program": "dft", "known_error": "In our tests on 54 crystals with direct gaps over 1.2 eV, it missed the refractive index measured below the gap by 3% on average, while Abbe numbers were about a quarter too high, and absorption near the edge was often only half the measured."}, "notes": ["The onsets share the error of HSE06's gap. In our tests on 80 compounds of Cu or Ag, HSE06 missed the measured gap by 0.35 eV on average, and was usually too narrow.", "The remaining notes are on the crystal's structure and ground state.", "r²SCAN puts Cu's and Ag's filled d levels too high, so such a compound's gap is typically 0.6 to 1.1 eV too narrow, and can close."], "structure": {"cell": {"a": 4.154, "c": 9.145}, "sites": [["Ba", "1a", 0, 0, 0], ["Ba", "1b", 0.5, 0.5, 0.3496], ["Cu", "2c", 0.5, 0, 0.6883], ["Se", "1a", 0, 0, 0.5295], ["S", "1b", 0.5, 0.5, 0.8239], ["F", "2c", 0.5, 0, 0.1744]], "relaxed_in": "r²SCAN", "starting_structure": "a calculated one from the Open Quantum Materials Database"}, "values": {"refractive_index_at_long_wavelengths": 2.26, "electronic_permittivity": 5.11, "refractive_index_at_589_nm": 2.39, "refractive_index_at_589_nm_by_polarisation": {"across c": 2.45, "along c": 2.26}, "birefringence_at_long_wavelengths": 0.133, "birefringence_at_589_nm": 0.189, "abbe_number": null, "onset_of_direct_absorption_at_1_per_μm_eV": 2.88, "onset_above_band_gap_eV": 0.23, "onset_of_direct_absorption_at_10_per_μm_eV": 3.49, "direct_absorption_at_589_nm_per_μm": 0, "efficiency_of_an_ideal_solar_cell_0.5_μm_thick_by_direct_absorption_percent": 6.1}, "ground_state": {"method": "r²SCAN", "program": "dft", "energy_above_hull_meV_per_atom": 3, "magnetic_order": "none"}, "notes_on_the_results": {"notes": ["Every transition is moved up by 0.86 eV, which makes the least direct gap 2.65 eV, as in HSE06. That is also its band gap.", "The transition across r²SCAN's least direct gap, at Γ, is forbidden or nearly so: its Kane energy 2|p|²/m is under 0.01 eV. The first transition at that point whose mean Kane energy is 1 eV or more lies 0.34 eV higher.", "Some polarisation reaches 1 per μm at 2.84 eV, and at 3.49 eV all of them do, a spread of 0.65 eV. By axis, it is first reached at 2.84 eV across c and 3.49 eV along c.", "Up to 10 eV, the mean ε₂, smoothed, has peaks of 5.5 at 4.6 eV, 5.3 at 5.8 eV, 9.8 at 7.6 eV and 5.0 at 9.0 eV.", "The mean index rises by 0.1223 from 656 to 486 nm, for an Abbe number of 11.4, which doesn't count, since the crystal absorbs at or near those wavelengths.", "Sunlight (AM1.5G) offers 4.5 mA/cm² above the band gap of 2.65 eV, of which a film 500 nm thick on a mirror, with no reflection at its front, absorbs 2.8. With only the radiative loss of a perfect absorber with that gap, a film's efficiency would be 6.1%."]}, "run_times": {"this_property": ["HSE06 single point (8 atoms, 64 k-points): 17 s on 16 vCPUs (AMD EPYC).", "r²SCAN single point with independent-particle optics, 2 runs (8 atoms, 100 k-points): 13 s (1 k-point for the optics, 24 empty bands) and 2.4 min (42 empty bands) on 4 vCPUs (AMD EPYC).", "Together these used 15 vCPU-minutes."]}}